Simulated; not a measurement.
{"formula": "GaP", "space_group": "P4_2/mnm", "property": "lattice thermal conductivity", "of": {"temperature_K": 600}, "method": {"name": "the phonons' Boltzmann equation with three-phonon, four-phonon and isotope scattering, and wave-like tunnelling between branches, on forces from r²SCAN", "program": "The DFT code, phono3py 4.13 and FourPhonon 1.3, with our own scripts for the force constants", "known_error": "In our test of r²SCAN near 300 K on 44 crystals that are bonded in three dimensions, it lay typically 13% above single crystals' measured values and 50% above polycrystals', and one in ten was off by a factor of 2."}, "notes": ["The conductivity is a mean over directions, for the perfect lattice as it is at 0 K, whether or not that survives to this temperature.", "The force constants were fitted to the forces in 90 randomly displaced supercells, with Born charges found by perturbation theory with r²SCAN.", "The strongest bonds set the cubic forces' share, which says little of a loosely held atom.", "The carriers' medians are weighted by the heat that each mode carries, and that of the free path needn't be the product of the other two. These medians follow whichever modes still carry the heat, so more scattering can raise them.", "Branches are counted from the lowest at each wavevector.", "The phonons' mesh has 1,377 wavevectors, and a listed mode's share of the heat is that of all its equivalent wavevectors together. The modes nearest Γ also stand for the longer waves that the mesh misses, so their shares, and those of the lowest frequencies, depend on the mesh. The four-phonon rates are sampled at random, so the lifetime and share of a mode that is scattered mostly that way can be far off.", "Tunnelling between branches is in the conductivity, and is left out of the shares of the heat and of the medians.", "The grains' walls are taken to scatter every phonon. The values by axis within one grain include tunnelling.", "Wavevectors q are in the reciprocal axes of the conventional cell.", "The remaining notes are on the crystal's structure and ground state.", "The gap in r²SCAN is typically 20 to 30% too narrow, by our tests."], "values": {"conductivity_W_per_m_K": 23, "conductivity_by_axis_W_per_m_K": {"a": 20, "b": 20, "c": 28}, "isotopically_pure_conductivity_W_per_m_K": 23, "conductivity_in_100_nm_grains_W_per_m_K": 9.0, "conductivity_by_axis_within_one_100_nm_grain_W_per_m_K": {"a": 7.7, "b": 7.7, "c": 12}, "frequency_below_which_heat_is_carried_in_100_nm_grains_cm-1": {"50%": 86, "90%": 153}, "percent_of_heat_by_the_lowest_three_branches_in_100_nm_grains": 46, "lattice_thermal_diffusivity_mm2_per_s": 12, "isochoric_heat_capacity_MJ_per_m3_K": 1.87, "heat_carriers": {"median_free_path_nm": 210, "median_speed_km_per_s": 3.1, "median_lifetime_ps": 60, "percent_of_heat_capacity_that_carries_half_the_heat": 0.98}, "frequency_below_which_heat_is_carried_cm-1": {"50%": 57, "90%": 123}, "percent_of_heat_by_frequency_cm-1": {"0 to 20": 10, "20 to 40": 22, "40 to 60": 21, "60 to 80": 19, "80 to 100": 11, "100 to 120": 7, "120 to 140": 4, "140 to 160": 3, "over 160": 4}, "percent_of_heat_by_branch": {"1": 23, "2": 34, "3": 7, "4": 17, "5": 4, "6": 4, "7 to 24": 11}, "modes_that_carry_the_most_heat": [{"branch": 2, "at": "q = (1/9, 0, 0)", "equivalent_wavevectors": 4, "frequency_cm-1": 18, "speed_km_per_s": 3.2, "lifetime_ps": 690, "percent_of_heat": 4.2}, {"branch": 2, "at": "q = (1/9, 0, 1/17)", "equivalent_wavevectors": 8, "frequency_cm-1": 26, "speed_km_per_s": 3.4, "lifetime_ps": 260, "percent_of_heat": 3.1}, {"branch": 4, "at": "q = (1/9, 1/9, 1/17)", "equivalent_wavevectors": 8, "frequency_cm-1": 55, "speed_km_per_s": 5.8, "lifetime_ps": 100, "percent_of_heat": 3.0}, {"branch": 1, "at": "q = (0, 0, 1/17)", "equivalent_wavevectors": 2, "frequency_cm-1": 17, "speed_km_per_s": 3.3, "lifetime_ps": 750, "percent_of_heat": 2.1}, {"branch": 2, "at": "q = (0, 0, 1/17)", "equivalent_wavevectors": 2, "frequency_cm-1": 17, "speed_km_per_s": 3.3, "lifetime_ps": 750, "percent_of_heat": 2.1}, {"branch": 2, "at": "q = (1/9, 1/9, 1/17)", "equivalent_wavevectors": 8, "frequency_cm-1": 32, "speed_km_per_s": 3.4, "lifetime_ps": 190, "percent_of_heat": 1.9}, {"branch": 1, "at": "q = (1/9, 0, 1/17)", "equivalent_wavevectors": 8, "frequency_cm-1": 24, "speed_km_per_s": 3.1, "lifetime_ps": 190, "percent_of_heat": 1.9}, {"branch": 2, "at": "q = (1/9, 1/9, 0)", "equivalent_wavevectors": 4, "frequency_cm-1": 26, "speed_km_per_s": 3.2, "lifetime_ps": 360, "percent_of_heat": 1.9}], "heat_capacity_weighted_anharmonic_linewidth_percent_of_frequency": 1.6, "cubic_forces_at_classical_thermal_displacements_percent_of_harmonic": 24, "four_phonon_percent_of_heat_carrying_phonons_scattering": 22, "tunnelling_percent_of_conductivity": 1}, "structure": {"cell": {"a": 6.655, "c": 3.859}, "sites": [["Ga", "4f", 0.1758, 0.1758, 0], ["P", "4g", 0.1832, 0.8168, 0]], "relaxed_in": "r²SCAN", "starting_structure": "a calculated one from the Alexandria database"}, "ground_state": {"method": "r²SCAN", "program": "dft", "energy_above_hull_meV_per_atom": 91, "magnetic_order": "none"}, "notes_on_the_results": {"notes": ["The conductivity would be 31% higher without four-phonon scattering, and 3% lower in the relaxation-time approximation.", "Our own correction for the longest sound waves, which phono3py's mesh samples poorly, gives 11% of the conductivity.", "By the fitted force constants, the lowest optical mode at Γ is 32 cm⁻¹, moving the atoms mostly perpendicular to c, with 68% of its kinetic energy on Ga and 32% on P; and the lowest mode of the waves that double the cell, at X, is 64 cm⁻¹, moving the atoms mostly along c, with 71% of its kinetic energy on Ga and 29% on P. Under 40 cm⁻¹ the fit can be off by tens of cm⁻¹, and can hide a weak instability. A mode can be low because its atoms are heavy, so these shares needn't show which atom is held most loosely.", "A separate calculation of its harmonic spectrum, by frozen waves, found no imaginary mode at its own wavevectors.", "The remaining notes are on the crystal's structure and ground state.", "The crystal lies 91 meV per atom above another structure of this formula, a measured one (COD 9008846) in space group F-43m."]}, "run_times": {"this_property": ["Drawing of randomly displaced supercells: 1 s on 4 vCPUs (AMD EPYC).", "r²SCAN single point, 60 runs: from 5 s (40 atoms, 2×2×2 k-mesh) to 20 s (40 atoms, 3×3×3 k-mesh) on 16 vCPUs (AMD EPYC), summing to 8.8 min.", "r²SCAN single point, 34 runs: from 9 s (24 atoms, 15 k-points) to 26 s (32 atoms, 12 k-points) on 4 vCPUs (AMD EPYC), summing to 11 min.", "r²SCAN DFPT permittivity and Born charges with their ground state (8 atoms, 80 k-points, 360-point k-mesh for the density and further k-points of its own for the field's response): 63 s on 4 vCPUs (AMD EPYC).", "phono3py and FourPhonon, phonon Boltzmann transport with three-phonon scattering and randomly sampled four-phonon processes, after a fit of force constants to given forces (8 atoms, 1,377 three-phonon q-points): 3.2 min on 16 vCPUs (Intel Xeon).", "Together these used 4.0 vCPU-hours."]}}